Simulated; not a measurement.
{"formula": "SrThBr6", "space_group": "Pmma", "property": "point defect", "of": {"defect": "Se on Br's site", "site": ["Br", "4i", 0.0672, 0, 0.8638]}, "method": {"name": "HSE06 supercell at one k-point, with the atoms held where r²SCAN+rVV10 left them after a search in PBEsol, and corrected for its size", "program": "VASP 6.6.1, with our DFT code for the band gap and the permittivities, and pydefect 0.10.1 for the correction"}, "notes": ["Charges from +3 to −1 were calculated, in a supercell of 48 atoms whose images lie 10.2 Å apart. There, at one mean-value k-point, away from Γ, VASP relaxed 18 defect structures with PBEsol, and then, with r²SCAN+rVV10, the best at each charge that the defect held. A relaxation stops, often at its first step in the second functional, once it is predicted to gain under 4 meV more in the first or 8 meV in the second, and that gain is counted. One that runs out of steps may have up to 50 meV left. The size correction (after Kumagai and Oba) uses a static permittivity of 6.8 to 12.5 by axis. Of three sites it is on the one that is lowest at a charge of −1, by 0.01 and 0.47 eV in PBEsol. Its other charges were started only there, and on another site its levels may differ. Of the four sites that Br has, only three were calculated.", "Only the nearest neighbours are listed, so longer bonds may be left out.", "The remaining notes are on the crystal's structure and ground state.", "The gap of a halide in r²SCAN+rVV10 is typically 25 to 35% too narrow, by our tests.", "With spin–orbit coupling a gap in r²SCAN+rVV10 is usually too narrow, so it needn't be nearer the real one than the gap without."], "caution": "Some of these results are doubtful; see the notes after them.", "values": {"host_band_gap_eV": 3.81, "stable_charges": [3, 1, 0, -1], "transition_levels": [{"charges": "+3/+1", "above_valence_band_eV": 0.06, "below_conduction_band_eV": 3.75}, {"charges": "+1/0", "above_valence_band_eV": 1.41, "below_conduction_band_eV": 2.41}, {"charges": "0/-1", "above_valence_band_eV": 1.58, "below_conduction_band_eV": 2.23}]}, "structure": {"cell": {"a": 9.215, "b": 4.387, "c": 11.785}, "sites": [["Sr", "2e", 0.25, 0, 0.2379], ["Th", "2f", 0.25, 0.5, 0.7657], ["Br", "2e", 0.25, 0, 0.592], ["Br", "2f", 0.25, 0.5, 0.0487], ["Br", "4i", 0.0672, 0, 0.8638], ["Br", "4j", 0.0491, 0.5, 0.3483]], "relaxed_in": "r²SCAN+rVV10", "starting_structure": "a calculated one from the Materials Project"}, "ground_state": {"method": "r²SCAN+rVV10", "program": "our DFT code", "energy_above_hull_meV_per_atom": 32, "magnetic_order": "none"}, "notes_on_the_results": {"notes": ["VASP then ran HSE06 on five of the defect's structures and on the perfect cell, with the atoms held. Those are the states that were stable in r²SCAN or might become so, and the hybrid hasn't tested any other charge. The valence-band top is the perfect cell's highest level, moved by r²SCAN's step from its k-point to the true top, and the gap of 3.8 eV is HSE06's by our DFT code. These values leave out spin–orbit coupling, which narrows the ground state's gap by 0.17 eV.", "As the Fermi level rises through the gap, the defect's charge goes from +3 to +1, then 0, then −1. (+3/+1) lies 0.06 eV above the valence-band top and 3.75 eV below the conduction-band bottom. It takes more than one electron at once (negative U), and there the charge +2 lies 0.12 eV higher. (+1/0) lies 1.41 eV above the valence-band top and 2.41 eV below the conduction-band bottom. (0/−1) lies 1.58 eV above the valence-band top and 2.23 eV below the conduction-band bottom.", "Counting from the valence-band top, the study from r²SCAN+rVV10's energies, in the same gap, has (+2/+1) at 0.03 eV; (+1/0) at 1.19 eV; (0/−1) at 1.52 eV.", "At a charge of −1, it has 2 Th at 2.82 Å, 1 Sr at 3.09 Å and 7 Br at 3.37 to 3.65 Å, where Br had 2 Th at 3.00 Å, 1 Sr at 3.16 Å and 7 Br at 3.37 to 3.62 Å. At a charge of 0, with one unpaired electron and 68% of the atoms' spin on one Se, it has 2 Th at 2.95 Å, 1 Sr at 3.20 Å and 7 Br at 3.35 to 3.60 Å, where Br had 2 Th at 3.00 Å, 1 Sr at 3.16 Å and 7 Br at 3.37 to 3.62 Å. At a charge of +1, it has 6 Br at 2.54 to 3.69 Å, 2 Th at 3.01 to 3.10 Å and 1 Sr at 3.26 Å, where Br had 2 Th at 3.00 Å, 1 Sr at 3.16 Å and 7 Br at 3.37 to 3.62 Å (of which 1 Br is now 3.66 Å away), and one Br atom has moved 1.2 Å towards the defect's site. At a charge of +3, it has 5 Br at 2.45 to 3.53 Å and 1 Sr at 3.27 Å, where Br had 2 Th at 3.00 Å, 1 Sr at 3.16 Å and 7 Br at 3.37 to 3.62 Å (of which 2 Th are now 3.34 Å away and 2 Br are now 3.66 to 3.87 Å away), and 2 Br atoms have moved 1.2 Å towards the defect's site.", "At a charge of +3 at least one starting structure didn't settle, or rearranged the whole cell, and is left out. Much of the conduction-band bottom lies on Th, whose 5f levels r²SCAN+rVV10 misplaces, so the defect's levels are less sure than usual. That near the valence-band top, and at so high a charge, (+3/+1) may not lie in the gap at all, given the error of the correction for the cell's size.", "The charge 0 is stable by only 0.09 eV, which is within this method's error, so it may not be stable at all. In the study in r²SCAN, the last hole at a charge of +3 is bound hardly more deeply, if at all, than one that traps itself in the perfect crystal, which gains 0.47 eV with its self-interaction avoided. So it may belong or pass to the host, and that charge may not be stable. HSE06 often makes so wide a gap too narrow, by a few tenths of an eV or, in the widest, by over 2 eV, so levels may lie further from one edge or both than is given, and one just inside the true gap may be missed."], "on_the_method": {"known_error": "Only two deep acceptors' levels were checked, which were 0.06 and 0.13 eV deeper than measured."}}, "run_times": {"this_property": ["Our DFT code, r²SCAN single point, 2 runs (16 atoms): 13 s (24 k-points) and 20 s (84 k-points) on 4 vCPUs (AMD EPYC).", "Our DFT code, r²SCAN single point with band energies (16 atoms, 24 k-points, bands at 55 k-points): 13 s on 16 vCPUs (AMD EPYC).", "Our DFT code, r²SCAN single point with band energies (16 atoms, 24 k-points, bands at 14 k-points): 16 s on 4 vCPUs (AMD EPYC).", "Our DFT code, HSE06 single point with band energies (16 atoms, 30 k-points, bands at 1 k-point): 41 s on 32 vCPUs (AMD EPYC).", "Our DFT code, r²SCAN single point with band energies (16 atoms, 48 k-points, bands at 4 k-points): 24 s on 4 vCPUs (Intel Xeon).", "Our DFT code, r²SCAN DFPT Γ-point phonons, permittivity and Born charges with their ground state (16 atoms, 36 k-points, further k-points of its own for the field's response): 66 s on 16 vCPUs (Intel Xeon).", "pydefect, finite-size charge corrections, 23 runs: 2 to 3 s each on 4 vCPUs, summing to 47 s.", "Its runs, timed or not, include those on the perfect crystal, and the semilocal search for the defect's structures."]}}